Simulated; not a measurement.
{"formula": "Al2UO6", "space_group": "C2/m", "property": "refractive index and optical absorption", "method": {"name": "r²SCAN by independent particles, moved to HSE06's gap, without excitons, local fields, phonons or spin–orbit coupling", "program": "dft", "known_error": "In our tests on 54 crystals with direct gaps over 1.2 eV, it missed the refractive index measured below the gap by 3% on average, while Abbe numbers were about a quarter too high, and absorption near the edge was often only half the measured."}, "notes": ["The onsets share the error of HSE06's gap. In our three tests on gaps that end in an empty f level, HSE06 without spin–orbit coupling lay 0 to 1.1 eV above the measured optical gap.", "Coordinates of k are in the reciprocal axes of the conventional cell.", "The remaining notes are on the crystal's structure and ground state.", "Where empty 5f levels set the gap, that in r²SCAN can be far narrower than a hybrid functional's, and we haven't tested it against measurement.", "With spin–orbit coupling a gap in r²SCAN is usually too narrow, so it needn't be nearer the real one than the gap without."], "caution": "Some of these results are doubtful; see the notes after them.", "structure": {"cell": {"a": 9.474, "b": 3.616, "c": 6.402, "beta": 118.67}, "sites": [["Al", "4i", 0.1788, 0, 0.5957], ["U", "2a", 0, 0, 0], ["O", "4i", 0.024, 0, 0.7031], ["O", "4i", 0.2788, 0, 0.394], ["O", "4i", 0.3541, 0, 0.9119]], "relaxed_in": "r²SCAN", "starting_structure": "a calculated one from the Alexandria database"}, "values": {"refractive_index_at_long_wavelengths": 2.19, "electronic_permittivity": 4.78, "refractive_index_at_589_nm": 2.29, "refractive_index_at_589_nm_by_polarisation": {"along a": 2.14, "perpendicular to the ab plane": 2.32, "along b": 2.41}, "birefringence_at_long_wavelengths": 0.217, "birefringence_at_589_nm": 0.269, "abbe_number": 14, "onset_of_direct_absorption_at_1_per_μm_eV": 3.41, "onset_above_band_gap_eV": 0.24, "onset_of_direct_absorption_at_10_per_μm_eV": 3.63, "direct_absorption_at_589_nm_per_μm": 0, "efficiency_of_an_ideal_solar_cell_0.5_μm_thick_by_direct_absorption_percent": 1.5}, "ground_state": {"method": "r²SCAN", "program": "dft", "energy_above_hull_meV_per_atom": 28, "magnetic_order": "none"}, "notes_on_the_results": {"notes": ["Every transition is moved up by 1.36 eV, which makes the least direct gap 3.41 eV, as in HSE06. The band gap in HSE06 is 3.17 eV, and without phonons nothing is absorbed between the two.", "The transition across r²SCAN's least direct gap, at a point near k = (0, 0.32, 0), is weak: its Kane energy 2|p|²/m is 0.09 eV, as a mean over polarisations. No transition at that point up to 3.0 eV higher has a mean Kane energy of 1 eV.", "Some polarisation reaches 1 per μm at 3.41 eV, and at 3.55 eV all of them do, a spread of 0.14 eV. The first polarisation lies at 49° from a and the last at 29° from c, 81° apart.", "Up to 10 eV, the mean ε₂, smoothed by 0.1 eV, has peaks of 5.7 at 4.1 eV, 4.2 at 5.7 eV and 3.8 at 7.0 eV.", "Sunlight (AM1.5G) offers 1.1 mA/cm² above the band gap of 3.17 eV, of which a film 500 nm thick on a mirror, with no reflection at its front, absorbs 0.6 by direct transitions. With only the radiative loss of a perfect absorber with that gap, a film's efficiency would be 1.5%.", "With an empty 5f shell, the real absorption can begin far under HSE06's gap. UO₃'s begins about 1 eV under it (Wei et al., Chem. Sci. 16, 6744, 2025), and uranyl salts absorb from 2.5 eV (Skrodzki et al., Sci. Rep. 8, 11629, 2018), though our HSE06 gives UO₂F₂ a gap of 5.0 eV. If p, d or f levels of uranium form a band edge, spin–orbit coupling mixes them, which can brighten a weak or forbidden transition, though not one that parity forbids, and can shrink the spread between polarisations. r²SCAN misplaces the f levels of uranium, so the transitions from or to them are unreliable.", "Spin–orbit coupling, which is left out, narrows the least direct gap by 0.25 eV, and may move the onsets by as much."]}, "run_times": {"this_property": ["HSE06 single point with band energies (9 atoms, 108 k-points, bands at 6 k-points): 75 s on 16 vCPUs (Intel Xeon).", "r²SCAN single point with independent-particle optics (9 atoms, 192 k-points, 96-point k-mesh for the optics, 64 bands, k·p interpolation between the k-points): 46 s on 4 vCPUs (Intel Xeon).", "r²SCAN single point with independent-particle optics (9 atoms, 192 k-points, 1 k-point for the optics, 25 empty bands): 23 s on 4 vCPUs (Intel Xeon).", "Together these used 25 vCPU-minutes."]}}